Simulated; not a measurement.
{"formula": "RbKSbF5", "space_group": "Cmcm", "property": "relaxed structure and formation energy", "method": {"name": "r²SCAN+rVV10", "program": "dft", "known_error": "On layered crystals in our tests, it missed measured formation enthalpies by 0.08 eV per atom and volumes by 1.9% on average; but in 131 F-rich crystals, r²SCAN+rVV10, mostly without a U, made every volume smaller than the measured one, by 6% on average. Its competing phases and elements may have used any of our builds. Put on one zero, their energies agreed within 0.13 meV per atom in nine of ten, but about one magnetic run in fifty ended in another state."}, "notes": ["The values with spin–orbit coupling rest on a further run, with no atom moved. All the others leave it out.", "The hull is built from a list of measured and predicted phases of these elements, in the same method. Most of those were relaxed by a learned potential and then loosely by DFT, which in a few left the potential's cell as it was.", "A label such as F1 counts that element's sites, in the structure's order.", "The formation energy is relative to bcc Rb, bcc K, rhombohedral Sb and F₂ molecules.", "Our list of phases has no other structure of this formula, so none was compared.", "The gap of a halide in r²SCAN+rVV10 is typically 25 to 35% too narrow, by our tests."], "structure": {"cell": {"a": 6.235, "b": 13.237, "c": 6.587}, "sites": [["Rb", "4c", 0, 0.2412, 0.25], ["K", "4c", 0, 0.5584, 0.25], ["Sb", "4c", 0, 0.9166, 0.25], ["F", "4c", 0, 0.768, 0.25], ["F", "16h", 0.2387, 0.1131, 0.5355]], "relaxed_in": "r²SCAN+rVV10", "before_relaxation": {"source": "a calculated one, made by putting other elements into a structure from the Materials Project or the Crystallography Open Database and relaxing it with the learned potential PET-OMat", "space_group": "Cmcm", "cell": {"a": 6.478, "b": 14.459, "c": 6.683}, "sites": [["Rb", "4c", 0, 0.2468, 0.25], ["K", "4c", 0, 0.5777, 0.25], ["Sb", "4c", 0, 0.9088, 0.25], ["F", "4c", 0, 0.7705, 0.25], ["F", "16h", 0.2308, 0.1164, 0.5317]]}}, "values": {"formation_energy_eV_per_atom": -2.874, "energy_above_hull_meV_per_atom": 0, "cohesive_energy_eV_per_atom": 4.0, "band_gap_eV": 5.25, "gap_is_direct": false, "least_direct_gap_eV": 5.39, "density_g_per_cm3": 4.17, "volume_Å3_per_atom": 16.99, "magnetic_order": "none", "formation_energy_with_spin_orbit_eV_per_atom": -2.868, "band_gap_with_spin_orbit_eV": 5.22, "least_direct_gap_with_spin_orbit_eV": 5.35, "dimensions_of_bonding": 3, "is_polar": false, "nearest_neighbours_Å": {"Sb–F": 1.97, "K–F": 2.59, "Rb–F": 2.89}, "neighbours": {"Rb": "12 F at 2.89 to 3.30 Å [distorted RbF₁₂ cuboctahedron]", "K": "9 F (4 at 2.59, 1 at 2.77 and 4 at 3.13 Å)", "Sb": "5 F (1 at 1.97 and 4 at 2.09 Å)", "F1": "1 Sb at 1.97 Å, 1 K at 2.77 Å and 4 Rb (2 at 3.14 and 2 at 3.30 Å)", "F2": "1 Sb at 2.09 Å, 2 K at 2.59 and 3.13 Å and 2 Rb at 2.89 and 2.94 Å"}, "shortest_distances_of_other_pairs_Å": {"K–K": 3.64, "K–Sb": 3.64, "Rb–Sb": 3.89, "Rb–K": 3.95, "Sb–Sb": 3.97}, "lowest_mixture_of_other_formulas": [{"formula": "K2SbF5", "space_group": "Cmcm", "share_of_atoms": 0.5, "formation_energy_eV_per_atom": -2.867, "structure_is_from": "the Materials Project"}, {"formula": "Rb2SbF5", "space_group": "Cmcm", "share_of_atoms": 0.5, "formation_energy_eV_per_atom": -2.871, "structure_is_by_analogy": true}], "energy_above_that_mixture_meV_per_atom": -5}, "notes_on_the_results": {"notes": ["DFT reaches this structure both by itself and after a learned potential has taken the relaxation's first steps. No distortion of lower symmetry was looked for, except any that an order of spins or orbitals brings, so the crystal may be unstable against one.", "The crystal's strongest bonds, judged by their lengths, formed layers before its relaxation, and now form a three-dimensional network. A bond that joins them, K–F, has shortened from 3.61 to 3.13 Å.", "No moments survive from a start with parallel spins.", "The band gap is indirect, from a point near k = (0.33, 0, 0) to a point near k = (0, 1, 0.14). The least direct gap lies at a point near k = (0, 1, 0.14). Here k is in the reciprocal axes of the conventional cell."]}, "run_times": {"relaxation_and_ground_state": ["The learned potential PET-MAD, first guess at the structure, which DFT may not use (16 atoms): 17 s on 4 vCPUs (Intel Xeon).", "r²SCAN+rVV10 single point, 4 runs (16 atoms): from 16 s (36 k-points) to 39 s (144 k-points) on 4 vCPUs (Intel Xeon), summing to 1.9 min.", "r²SCAN+rVV10 relaxation, 3 runs (16 atoms): from 8 s (36 k-points, 2 steps) to 23 s (36 k-points, 7 steps) on 16 vCPUs (Intel Xeon), summing to 44 s.", "r²SCAN+rVV10 single point with band energies (16 atoms, 36 k-points, bands at 65 k-points): 10 s on 16 vCPUs (Intel Xeon).", "r²SCAN+rVV10 single point with band energies (16 atoms, 36 k-points, bands at 15 k-points): 18 s on 4 vCPUs (Intel Xeon).", "r²SCAN+rVV10+SOC single point with band energies (16 atoms, 36 k-points, bands at 12 k-points): 13 s on 16 vCPUs (Intel Xeon).", "Together these used 28 vCPU-minutes."]}}